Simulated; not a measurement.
{"step": "TiF* → Ti* + F*", "face": "Al₃Ti(110)", "about": "Part of a network of reactions for the thermal atomic layer deposition of Al3Ti on itself. The slab was cut from the crystal at rev-vdW-DF2's lattice (a = 3.833, c = 8.610 Å), and is 8.1 Å thick, with its lowest 57% of atoms held and Al outermost. In rev-vdW-DF2 it had the lowest surface energy of 23 endings of 9 low-index faces that aren't polar, each in its smallest cell, at chemical potentials midway between those of the film's equilibria with its two neighbouring solids. In rev-vdW-DF2's tests of this slab with Cl, CO and an adatom, a finer k-mesh than the energies' moved an energy of adsorption by up to 0.03 eV (1.9%), a wider cell (where the site was the same) by 0.007 eV (0.5%), and more held layers by 0.07 eV (4.5%), where the percentages are of those energies' mean size.", "method": "Plane-wave PAW DFT in our DFT code. rev-vdW-DF2 made the structures and vibrations, from starts that learned potentials proposed, and r²SCAN+rVV10, optB88-vdW and RPBE are single points on those structures. optB88-vdW is close kin to rev-vdW-DF2, so their agreement shows little, and RPBE has no dispersion, so it binds large fragments too weakly. A star marks what is adsorbed. Each fragment is alone in its cell on a clean face, where a film that grows is crowded and rough. Energies are electronic, with no zero-point energy unless they say so. The slab is Al66Ti18, with its lowest 48 atoms held, in a cell of 1.40 nm² by 22.5 Å, with a dipole correction. Its k-mesh is 2×2 shifted for structures and 3×3 shifted for energies, which are extrapolated from a Gaussian smearing of 0.2 eV. Each energy had a search for lower electronic states. rev-vdW-DF2's also tested for a magnet, and the other methods have spin only where it found one. Wavenumbers are with the slab held still, so by the reduced mass the stretch of a bond to one of its atoms is too low, by up to about half where that atom is much the lighter. Reactants and products are each at their lowest found, and apart, from runs that aren't among those timed here. Atoms count as bonded within 1.22 times the sum of their covalent radii plus 0.1 Å, and hollows of different stacking aren't told apart.", "search": "The learned potential PET-MAD began 18 scans and 40 guesses with the bonds half made, and refined the lowest, which it also tried at 24 other places. Another learned potential climbed from 32 copies of the lowest tops. DFT tried 2 of the lowest paths, and a lower one may exist. Moves between sites and conformers are taken to be faster than the step. One calculator jumped between all these structures, which is the likely cause of any warning on its trajectory's energy.", "known_errors": ["Against 15 barriers of small molecules on Ru, Rh, Ir and NiAl, derived from measurements (three are those of functionals that match molecular beams, one of them RPBE), the mean absolute error was 0.41 eV (46% of the mean size) in rev-vdW-DF2, 0.50 (55%) in r²SCAN+rVV10, 0.35 (39%) in optB88-vdW and 0.16 (18%) in RPBE. On average rev-vdW-DF2 put the 7 from the gas 0.56 eV (77%) too low, the 5 splittings on the surface 0.29 eV (31%) too low and the 3 recombinations 0.28 eV (22%) too high. In rev-vdW-DF2, 29 differences between them of over 0.2 eV (0.87 on average) were 58% off, and 86% had the right sign. So rev-vdW-DF2 missed our pass mark (0.2 eV and 25%, with differences under 50% off and 85% right in sign). RPBE met it. Trends between faces are barely tested. No measured case had a halogen, a precursor or a large ligand, or was on Mo or a silicide.", "In all 26 whole reactions that were checked against tabulated enthalpies (of metal halides, carbonyls and RuO₄), all four methods put the way from the gaseous precursor to the film too far uphill, by a mean 1.6 to 1.9 eV a molecule (47% to 57% of the mean size). Their spread doesn't show this error, and how it's shared among the steps is unknown.", "A random 162 steps were searched again on PET-MAD alone, about three times as hard and from another seed. In rev-vdW-DF2 its top was over 0.1 eV lower (about 14% of a typical barrier) in 24, and that much higher in 11. Only 10 of the lower ones were converged saddles that lead to the products, and those were at most 0.5 eV lower.", "As a test of the program alone, VASP made r²SCAN+rVV10 single points on the same structures for 1099 steps of smaller fragments without spin. Its barriers differed from our DFT code's by a mean 0.004 eV (0.6% of their mean size), and by at most 0.03."], "outcome": "The top is a saddle that was converged on DFT's forces, with a negative curvature along its mode. DFT relaxations from its two sides gave the structures before and after it. Those could stop at 0.05 eV/Å, so either may be a shelf and no true minimum.", "top_above_the_reactants_eV": {"rev-vdW-DF2": 1.05, "r²SCAN+rVV10": 1.16, "optB88-vdW": 1.01, "RPBE": 1.22, "range": "0.21 eV, 19% of their mean size (0.15 eV without RPBE)"}, "reaction_energy_eV": {"rev-vdW-DF2": 0.85, "r²SCAN+rVV10": 0.92, "optB88-vdW": 0.81, "RPBE": 1.05, "range": "0.24 eV, 26% of their mean size (0.11 eV without RPBE)", "signs": "agree"}, "rates": {"about": "By transition-state theory, at kT/h over the highest in free energy of the top and the two sides, with no tunnelling, diffusion or count of equivalent paths. Where two fragments meet, a constant is per site, and is to be multiplied by both coverages. The adsorbate's atoms vibrate harmonically on a rigid slab, with imaginary modes and those under 50 cm⁻¹ raised to that, which understates the entropy of what is loosely bound.", "°C": [200, 300, 400], "forward": {"rev-vdW-DF2_zero_point_change_to_the_top_eV": -0.02, "rev-vdW-DF2_prefactor_over_the_top_at_300_°C_per_s": "1.5e+12", "log10_rate_constant_per_s": {"rev-vdW-DF2": [1.2, 3.1, 4.5], "r²SCAN+rVV10": [0.0, 2.1, 3.6], "optB88-vdW": [1.6, 3.5, 4.8], "RPBE": [-0.7, 1.6, 3.2], "range": [2.3, 1.9, 1.6], "range_without_RPBE": [1.6, 1.4, 1.2]}}, "backward": {"rev-vdW-DF2_zero_point_change_to_the_top_eV": -0.01, "rev-vdW-DF2_prefactor_over_the_top_at_300_°C_per_s": "5.6e+12", "log10_rate_constant_per_s": {"rev-vdW-DF2": [10.8, 11.1, 11.4], "r²SCAN+rVV10": [10.2, 10.7, 11.0], "optB88-vdW": [10.8, 11.2, 11.4], "RPBE": [11.0, 11.3, 11.5], "range": [0.8, 0.6, 0.5], "range_without_RPBE": [0.6, 0.5, 0.4]}}}, "in_rev-vdW-DF2": {"apart": {"TiF*": "Ti to 5 Al", "Ti*": "Ti to 4 Al and 1 Ti", "F*": "F to 2 Al"}, "along_the_path": {"before": {"eV_against_the_top_on_the_structures_mesh": -0.85, "parting_Ti1–F2_Å": 2.01, "bonded": "Ti to 4 Al and 1 Ti; F to 1 Al"}, "top": {"eV_against_the_top_on_the_structures_mesh": 0.0, "parting_Ti1–F2_Å": 3.08, "bonded": "Ti to 4 Al and 1 Ti; F to 2 Al"}, "after": {"eV_against_the_top_on_the_structures_mesh": -0.12, "parting_Ti1–F2_Å": 3.65, "bonded": "Ti to 5 Al and 1 Ti; F to 2 Al"}}, "at_the_top": {"bonds_to_the_slab_Å": {"Ti1–Ti(s)": [2.41], "Ti1–Al(s)": [2.74, 2.77, 2.78, 2.85], "F2–Al(s)": [1.8, 2.32]}, "bader_charge_e": -0.41, "bader_charges_e": {"Ti1": 0.55, "F2": -0.96}, "work_function_eV": {"clean": 4.3, "with_it": 4.18}, "d_band_centre_of_the_bonded_atoms_when_clean_eV": 1.23, "moment_of_the_cell_μB": 1.39, "largest_move_of_a_slab_atom_Å": 0.13, "wavenumbers_cm-1": "156i 97 115 177 187 416", "structure_Å": "Ti1 0.00 0.00 1.03; F2 -2.40 1.87 1.52; Ti(s) -0.07 0.04 -1.38; Al(s) -1.42 -2.17 0.05; Al(s) 1.31 2.27 0.07; Al(s) 1.31 -2.21 0.08; Al(s) -1.41 2.28 0.07; Al(s) -4.15 2.18 0.03"}}, "run_times": ["a search for a fragment's poses with the learned potential PET-MAD (86 atoms): 109 s on 16 vCPUs (AMD EPYC).", "a search for a step's saddles with the learned potential PET-MAD (86 atoms): 402 s on 16 vCPUs (AMD EPYC).", "rev-vdW-DF2 search for a saddle and its ends in our DFT code, with the learned potential PET-MAD choosing the steps (86 atoms): 1,509 s on 16 vCPUs (Intel Xeon).", "rev-vdW-DF2 relaxation of a slab in our DFT code (84 atoms): 22 s on 16 vCPUs (AMD EPYC).", "rev-vdW-DF2 single point on a slab in our DFT code, with a search for lower electronic states, 3 runs (84 to 86 atoms): 23 to 285 s each on 16 vCPUs (AMD EPYC).", "r²SCAN+rVV10 single point on a slab in our DFT code, with a search for lower electronic states, 2 runs (84 to 86 atoms): 110 to 688 s each on 16 vCPUs (AMD EPYC).", "optB88-vdW single point on a slab in our DFT code, with a search for lower electronic states, 2 runs (84 to 86 atoms): 43 to 135 s each on 16 vCPUs (AMD EPYC).", "RPBE single point on a slab in our DFT code, with a search for lower electronic states, 2 runs (84 to 86 atoms): 31 to 122 s each on 16 vCPUs (AMD EPYC).", "searches for saddles and their ends with a learned potential, and not DFT (86 atoms): 14 s on one shared H100.", "rev-vdW-DF2 force constants of an adsorbate by finite differences in our DFT code (86 atoms): 656 s on 16 vCPUs (Intel Xeon)."]}